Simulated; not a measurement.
{"formula": "CuAg5", "space_group": "Cm", "property": "plasma frequency and Fermi velocity", "method": {"name": "r²SCAN", "program": "The DFT code and BoltzTraP2 26.3.1", "known_error": "In our tests on 28 metals, its plasma frequencies missed the measured ones by 13% in the median and were mostly too high, most of all in the magnets Fe and FeSn, at 1.7 and 2.6 times the measured."}, "notes": ["BoltzTraP2 interpolated the bands from 4606 irreducible k-points. The sums over the Fermi surface are at 300 K, without spin–orbit coupling. The plasma frequency is Drude's, unscreened. All electrons are taken to have one mean free path λ, which isn't calculated. Correlations that make electrons heavier are left out."], "structure": {"cell": {"a": 10.554, "b": 2.875, "c": 6.765, "beta": 106.24}, "sites": [["Cu", "2a", 0, 0, 0], ["Ag", "2a", 0.0496, 0, 0.6024], ["Ag", "2a", 0.3379, 0, 0.6833], ["Ag", "2a", 0.3903, 0, 0.2555], ["Ag", "2a", 0.6677, 0, 0.3289], ["Ag", "2a", 0.7087, 0, 0.9384]], "relaxed_in": "r²SCAN", "starting_structure": "a calculated one from the Alexandria database"}, "values": {"plasma_frequency_eV": 8.3, "rms_fermi_velocity_1e5_m_per_s": 12.5, "resistivity_times_mean_free_path_1e-16_ohm_m2": 9.33, "lowest_plasma_frequency_eV": 8.05, "highest_plasma_frequency_eV": 8.53, "resistivity_times_mean_free_path_along_best_axis_1e-16_ohm_m2": 8.95, "resistivity_times_mean_free_path_along_worst_axis_1e-16_ohm_m2": 9.71}, "ground_state": {"method": "r²SCAN", "program": "dft", "energy_above_hull_meV_per_atom": 66, "magnetic_order": "none"}, "notes_on_the_results": {"notes": ["The plasma frequency is 8.53 eV at 9° from the normal to the ab plane, 8.32 at 9° from a and 8.05 along b, with a root mean square of 8.30. On their own k-mesh, these sums have 0.28 states per eV and atom at the Fermi level.", "The resistivity times λ is 8.95 × 10⁻¹⁶ Ω m² at 23° from the normal to the ab plane, 9.37 along b and 9.71 at 5° from [10−1], with a harmonic mean of 9.33.", "The remaining notes are on the crystal's structure and ground state.", "Another structure of this formula, one from OQMD in space group P4/mmm, lies 22 meV per atom below the crystal."]}, "run_times": {"this_property": ["r²SCAN single point with band energies (6 atoms, 480 k-points, bands at 209 k-points): 31 s on 4 vCPUs (Intel Xeon).", "r²SCAN single point with band energies, 10 runs (6 atoms, 480 k-points): from 14 s (bands at 801 k-points) to 37 s (bands at 1,152 k-points) on 16 vCPUs, summing to 4.1 min.", "BoltzTraP2, band interpolation and Boltzmann transport, 3 runs (6 atoms, 6 bands): from 10 s (614 irreducible k-points) to 18 s (1,602 irreducible k-points) on 4 vCPUs (Intel Xeon), summing to 41 s.", "BoltzTraP2, band interpolation and Boltzmann transport (6 atoms, 6 bands, 4,606 irreducible k-points): 54 s on 32 vCPUs (Intel Xeon).", "Together these used 99 vCPU-minutes."]}}